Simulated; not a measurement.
{"formula": "Pt4AuZn", "space_group": "P4/mmm", "property": "Mössbauer parameters", "of": {"nucleus": "197Au"}, "method": {"name": "r²SCAN", "program": "dft", "known_error": "Those of linear gold(I) were 11 to 38% too small, and those of square-planar gold(III) up to 1.9 mm/s off, most of all where the measured one is near zero."}, "notes": ["Spin–orbit coupling is left out, which can move the gradients at and beside Pt and Au. In our tests it moved some heavy elements' by next to nothing, and Bi's in Bi₂Se₃ by over half."], "structure": {"cell": {"a": 2.791, "c": 11.758}, "sites": [["Pt", "2g", 0, 0, 0.3488], ["Pt", "2h", 0.5, 0.5, 0.1779], ["Au", "1a", 0, 0, 0], ["Zn", "1d", 0.5, 0.5, 0.5]], "relaxed_in": "r²SCAN", "starting_structure": "a calculated one from the Alexandria database"}, "values": {"sites": {"Au": {"isomer_shift_mm_per_s": null, "quadrupole_splitting_mm_per_s": -0.24, "Vzz_1e21_V_per_m2": -2.25, "asymmetry": 0, "Vzz_axis": "along c"}}}, "ground_state": {"method": "r²SCAN", "program": "dft", "energy_above_hull_meV_per_atom": 65, "magnetic_order": "none"}, "notes_on_the_results": {"notes": ["The parameters are for atoms at rest. Velocities are for the γ ray of 77.3 keV. The splitting has the sign of eQVzz, for the ground level's tabulated quadrupole moment Q of +547 mb (Stone, IAEA, INDC(NDS)-0833, 2021).", "At Au the isomer shift comes out as −0.69 mm/s.", "At Au, a coarser mesh of k-points changes the quadrupole splitting by 0.02 mm/s.", "By Löwdin's projections in the DFT code, Au's d orbitals hold 9.70 electrons, and dxy + dx²−y² − (dxz + dyz)/2 − dz² is +0.01, with z along the axis of Vzz. These counts move charge from anions to cations, so they compare only between sites with like neighbours, and to about 0.03 electron. A positive imbalance makes Vzz more positive, but uneven p orbitals, which aren't counted, often outweigh it.", "The isomer shift is against a source in Pt, from the density at the nucleus by a straight line that is fitted to the measured shifts of 12 sites. It misses those by nearly a fifth of their range, so the shift isn't given as a value."]}, "run_times": {"this_property": ["r²SCAN single point with electric field gradients (6 atoms, 4,410 k-points): 36 s on 4 vCPUs (Intel Xeon).", "r²SCAN single point with electric field gradients on a coarser k-mesh as a check (6 atoms, 2,048 k-points): 69 s on 4 vCPUs (Intel Xeon).", "r²SCAN single point (6 atoms, 972 k-points): 18 s on 4 vCPUs (AMD EPYC).", "Together these used 8.2 vCPU-minutes."]}}